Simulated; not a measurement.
{"reaction": "BiH3 + H2O → BiH2(OH) + H2", "what": "Exchange of H in bismuth trihydride with H2O, in the gas", "ligands": {"OH": "hydroxo"}, "about": "Each species is calculated as one uncharged molecule in vacuum, in its lowest form found, whatever its form in a real solid, liquid or vapour. Molecules are chosen to fill series, and some have never been made.", "series": ["Exchange of H in MH3 with H2O, in the gas", "Exchange of X in BiX3 with H2O, in the gas"], "method": {"program": "The DFT code, in Gaussian basis sets, with all electrons and scalar relativity (X2C).", "structures": "Shapes, conformers and spins were searched with the learned potential OrbMol-v2. The lowest few of each spin were then relaxed in PBE0-D3(BJ), which also gave the harmonic vibrations. That used x2c-TZVPPall on C and H, and the energies' basis on other atoms.", "energies": "Single points on those structures, each with a search for lower electronic states, in x2c-TZVPPall (quadruple zeta from K on) with added diffuse functions, and with no counterpoise correction. Open shells are unrestricted, and so is a singlet where that lowers it. Each species has the spin that is lowest in ωB97M-V, which is the main method. ωB97M(2) is a double hybrid.", "CCSD(T)": "On restricted Hartree–Fock orbitals, in x2c-TZVPPall, plus MP2's change on going to x2c-QZVPPall with added diffuse functions. Hf to Hg instead have cc-pwCVTZ-PP and cc-pwCVQZ-PP, with core potentials. The valence is correlated, with any shells just under it, and the rest is frozen. It isn't extrapolated to a complete basis.", "thermal_terms": "An ideal gas at 1 bar, of rigid rotors with PBE0-D3(BJ)'s unscaled harmonic vibrations. The entropy of modes under about 100 cm⁻¹ is damped by Grimme's formula. Only one conformer counts, so entropies and free energies of floppy molecules are rough. All the methods share these terms, and the spin–orbit shift.", "charges_and_bond_orders": "Intrinsic charges and spin populations come from the DFT code's own form of intrinsic atomic orbitals, and bond orders are Wiberg–Mayer indices in similar orbitals.", "spin_orbit_coupling": "Its shift is that of self-consistent two-component PBE0, in a triple-zeta basis with spin–orbit core potentials on heavy atoms. A light degenerate radical has its first-order lowering instead, and a free F, Cl or Br atom has its hydride's shift plus that lowering (an atom's from the DFT code's built-in PBE atom)."}, "check_against_measurements": "This reaction counts as unchecked, as the check had too few cases like it. On 30 measured exchange enthalpies (nearly all the mean, per ligand, of replacing all of a centre's halides, methyls or hydrides with HF or water), ωB97M-V is off by a mean of 5 kJ/mol (11%), and passes the marks that were set beforehand.", "check_of_the_search": "Of 139 random reactions that were searched again, with 2.5 times the effort and other random starts, 0 of 263 species and 2 of 32 saddles came out over 4 kJ/mol lower. The largest fall in a barrier was 41 kJ/mol (13%). The reaction enthalpies moved by a mean of 0.1 kJ/mol (0.04%). That leaves out 1 whose repeat hadn't ended.", "products_less_reactants": {"enthalpy_at_298_K_kJ_per_mol": {"ωB97M-V": 25.9, "PBE0-D3(BJ)": 30.9, "r²SCAN-D4": 17.2, "ωB97M(2)": 23.1, "CCSD(T)": 26.7}, "agreement": "The 5 values agree on its sign. They span 14 kJ/mol, or 53% of ωB97M-V's.", "its_parts_kJ_per_mol": {"ωB97M-V electronic energy": 33.3, "spin–orbit shift": 2.1, "PBE0-D3(BJ) zero-point energy": -10.6, "heating to 298 K": 1.2}, "PBE0-D3(BJ)_entropy_at_298_K_J_per_mol_K": -15, "ωB97M-V_Gibbs_energy_at_1_bar_kJ_per_mol": {"298 K": 30, "500 K": 32, "700 K": 33}, "D3(BJ)_dispersion's_part_of_PBE0's_value_kJ_per_mol": -1.6}, "barrier": {"path": "One step, in the reactant's spin, in which one molecule of the co-reactant binds to the centre, and passes a hydrogen to the leaving ligand's donor atom. No other mechanism was searched, and one may be faster. Any complex of the two reactants isn't calculated here. Where a Lewis acid meets a base such as NH3 or H2O, the barrier from their complex can be higher by 100 kJ/mol or more.", "search": "It's the lowest found in 16 tries with the learned potential OrbMol-v2, refined in PBE0-D3(BJ). It was followed downhill to both sides in PBE0-D3(BJ) too.", "check_against_measurements": "This kind of step is unchecked, as the check had no such case. A check on 9 measured activation energies (of β-hydride elimination from alkyls of B, Al and Ga, and of the decay of SiH4, Si2H6 and GeH4) missed its marks, as only 5 gave a saddle in PBE0. With ωB97M-V added for such saddles, 9 of the same cases give one, and ωB97M-V is off by a mean of 10 kJ/mol (6.3%), and most on Si2H6, whose saddle lies under its products. Its changes between like molecules are 83% off, and too few are clear for a verdict.", "from_the_separate_reactants_to_the_saddle_without_tunnelling": {"enthalpy_at_298_K_kJ_per_mol": {"ωB97M-V": 156.5, "PBE0-D3(BJ)": 146.0, "r²SCAN-D4": 134.2, "ωB97M(2)": 159.7, "CCSD(T)": 165.6}, "agreement": "The 5 values agree on its sign. They span 31 kJ/mol, or 20% of ωB97M-V's.", "its_parts_kJ_per_mol": {"ωB97M-V electronic energy": 165.5, "spin–orbit shift": 1.0, "PBE0-D3(BJ) zero-point energy": -3.5, "heating to 298 K": -6.4}, "PBE0-D3(BJ)_entropy_at_298_K_J_per_mol_K": -130, "ωB97M-V_Gibbs_energy_at_1_bar_kJ_per_mol": {"298 K": 195, "500 K": 222, "700 K": 247}, "D3(BJ)_dispersion's_part_of_PBE0's_value_kJ_per_mol": -5.3}, "saddle_in_PBE0-D3(BJ)": {"imaginary_wavenumber_cm⁻¹": 1354, "breaking": [{"bond": "O–H", "length_Å": 1.178, "order": 0.43}, {"bond": "Bi–H", "length_Å": 2.258, "order": 0.33}], "forming": [{"bond": "H–H", "length_Å": 1.063, "order": 0.41}, {"bond": "Bi–O", "length_Å": 2.278, "order": 0.44}], "moving_hydrogen's_intrinsic_charge_e": 0.25, "centre's_intrinsic_charge_e": 0.67, "atoms_Å": "Bi 0.000 0.000 0.000; H 0.498 -1.373 -1.095; H 1.430 -0.326 1.024; H -1.021 -0.021 2.013; O -1.332 -1.708 0.707; H -1.298 -0.972 1.626; H -0.870 -2.541 0.851"}}, "rates": {"method": "Transition-state theory for this one path, with no tunnelling or recrossing, for a free precursor molecule in 100 Pa of the co-reactant. It's capped where the step or its reverse would outrun the collisions of hard spheres 5 Å across. Where the two bind by over about 90 kJ/mol, most of the precursor can be held as their complex, and reacts more slowly than this. It's the forward rate alone, in the high-pressure limit, so a small molecule at a reactor's pressure can be far slower, and a surface far faster. The rates aren't checked against measurements, and an error of 10 kJ/mol changes one 8-fold at 300 °C. The methods share their entropies, whose error can be tenfold too, and isn't in the spread.", "200 °C": {"log10_of_the_rate_per_s": {"ωB97M-V": -14.1, "PBE0-D3(BJ)": -12.9, "r²SCAN-D4": -11.6, "ωB97M(2)": -14.5, "CCSD(T)": -15.1}, "spread_across_methods_in_powers_of_ten": 3.5, "in_ωB97M-V": {"set_by": "the saddle", "ΔH_kJ_per_mol": 156, "log10_of_the_prefactor_of_exp(−ΔH/RT)_per_s": 3.2}}, "300 °C": {"log10_of_the_rate_per_s": {"ωB97M-V": -11.0, "PBE0-D3(BJ)": -10.0, "r²SCAN-D4": -9.0, "ωB97M(2)": -11.3, "CCSD(T)": -11.8}, "spread_across_methods_in_powers_of_ten": 2.9, "in_ωB97M-V": {"set_by": "the saddle", "ΔH_kJ_per_mol": 157, "log10_of_the_prefactor_of_exp(−ΔH/RT)_per_s": 3.3}}, "400 °C": {"log10_of_the_rate_per_s": {"ωB97M-V": -8.8, "PBE0-D3(BJ)": -8.0, "r²SCAN-D4": -7.1, "ωB97M(2)": -9.0, "CCSD(T)": -9.5}, "spread_across_methods_in_powers_of_ten": 2.4, "in_ωB97M-V": {"set_by": "the saddle", "ΔH_kJ_per_mol": 158, "log10_of_the_prefactor_of_exp(−ΔH/RT)_per_s": 3.5}}}, "species": [{"species": "BiH3", "name": "bismuth trihydride", "formula": "H3Bi", "spin": "singlet", "starts_relaxed": {"by the learned potential": 16, "by DFT, until clearly higher": 3}, "in_PBE0-D3(BJ)": {"bonds_to_the_centre": [{"ligand": "H", "count": 3, "distances_Å": {"Bi–H": 1.785}, "bond_order": 0.99, "relaxed_force_constant_N_per_m": 199, "ligand's_intrinsic_charge_e": -0.1}], "angles_degrees": {"H–Bi–H": [90]}, "centre's_charge_e": {"intrinsic": 0.28, "Bader": 0.84}, "dipole_moment_D": 1.04, "highest_filled_level_eV": -7.7, "orbital_gap_eV": 7.14, "zero_point_energy_kJ_per_mol": 46.7, "entropy_at_298_K_J_per_mol_K": 241, "strongest_harmonic_infrared_bands_[cm⁻¹,km/mol]": [[755, 44], [775, 25], [1829, 207], [1839, 478]], "atoms_Å": "Bi 0.000 0.000 0.000; H 1.540 -0.833 -0.344; H 0.886 1.495 0.410; H 0.079 -0.530 1.702"}}, {"species": "H2O", "name": "water", "formula": "H2O", "smiles": "O", "spin": "singlet"}, {"species": "BiH2(OH)", "name": "dihydrido(hydroxo)bismuth", "formula": "H3BiO", "spin": "singlet", "starts_relaxed": {"by the learned potential": 24, "by DFT, until clearly higher": 4}, "in_PBE0-D3(BJ)": {"bonds_to_the_centre": [{"ligand": "H", "count": 2, "distances_Å": {"Bi–H": 1.801}, "bond_order": 0.95, "relaxed_force_constant_N_per_m": 188, "ligand's_intrinsic_charge_e": -0.13}, {"ligand": "OH", "count": 1, "distances_Å": {"Bi–O": 2.073}, "bond_order": 0.78, "relaxed_force_constant_N_per_m": 271, "ligand's_intrinsic_charge_e": -0.48}], "angles_degrees": {"H–Bi–H": [89], "H–Bi–O": [96]}, "centre's_charge_e": {"intrinsic": 0.74, "Bader": 1.21}, "dipole_moment_D": 1.77, "highest_filled_level_eV": -7.94, "orbital_gap_eV": 6.62, "zero_point_energy_kJ_per_mol": 66.4, "entropy_at_298_K_J_per_mol_K": 285, "strongest_harmonic_infrared_bands_[cm⁻¹,km/mol]": [[226, 98], [549, 110], [592, 33], [1789, 565], [3902, 65]], "atoms_Å": "Bi 0.000 0.000 0.000; H -0.002 1.415 1.114; H -1.517 -0.576 0.779; O 1.277 -1.163 1.145; H 1.030 -1.137 2.072"}}, {"species": "H2", "name": "hydrogen", "formula": "H2", "smiles": "[H][H]", "spin": "singlet"}], "run_times": ["search over shapes, conformers and spins, with the learned potential OrbMol-v2, 4 runs (2 to 5 atoms): 10 to 25 s each on 4 vCPUs (AMD EPYC).", "PBE0-D3(BJ) relaxations and vibrations, in the DFT code, 4 runs (2 to 5 atoms): 3 to 105 s each on 4 vCPUs (AMD EPYC).", "single points in four functionals, with PBE0's charges and bond orders, in the DFT code, 5 runs (2 to 7 atoms): 10 to 47 s each on 4 vCPUs (AMD EPYC).", "PBE0 single points without and with spin–orbit coupling, in the DFT code, 5 runs (2 to 7 atoms): 3 to 4 s each on 4 vCPUs (AMD EPYC).", "CCSD(T) in a triple-zeta basis, and MP2 in a quadruple-zeta one, in the DFT code, 3 runs (4 to 7 atoms): 10 to 17 s each on 8 vCPUs (AMD EPYC).", "CCSD(T) in a triple-zeta basis, and MP2 in a quadruple-zeta one, in the DFT code, 2 runs (2 to 3 atoms): 3 s each on 4 vCPUs (AMD EPYC).", "search for the saddle point, with the learned potential OrbMol-v2 (7 atoms): 77 s on 4 vCPUs (AMD EPYC).", "PBE0-D3(BJ) saddle search and vibrations, in the DFT code (7 atoms): 195 s on 4 vCPUs (AMD EPYC)."]}